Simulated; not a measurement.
{"formula": "K5PdAuO2", "space_group": "P4/mmm", "property": "Mössbauer parameters", "of": {"nucleus": "197Au"}, "method": {"name": "r²SCAN+rVV10", "program": "dft", "known_error": "Those of linear gold(I) were 11 to 38% too small, and those of square-planar gold(III) up to 1.9 mm/s off, most of all where the measured one is near zero."}, "notes": ["Spin–orbit coupling is left out, which can move the gradients at and beside Au. In our tests it moved some heavy elements' by next to nothing, and Bi's in Bi₂Se₃ by over half.", "The line was fitted to shifts from −1.47 to +2.45 mm/s, so one outside that range may be further off.", "The remaining notes are on the crystal's structure and ground state.", "The ground state's two gaps alone don't show whether spin–orbit coupling has inverted the bands."], "caution": "The crystal's structure or ground state is in some doubt; see the notes after the results.", "structure": {"cell": {"a": 5.229, "c": 9.108}, "sites": [["K", "1a", 0, 0, 0], ["K", "4i", 0, 0.5, 0.2873], ["Pd", "1b", 0, 0, 0.5], ["Au", "1c", 0.5, 0.5, 0], ["O", "2g", 0, 0, 0.275]], "relaxed_in": "r²SCAN+rVV10", "starting_structure": "a calculated one from the Alexandria database"}, "values": {"sites": {"Au": {"isomer_shift_mm_per_s": null, "quadrupole_splitting_mm_per_s": -0.04, "Vzz_1e21_V_per_m2": -0.4, "asymmetry": 0, "Vzz_axis": "along c"}}}, "ground_state": {"method": "r²SCAN+rVV10", "program": "dft", "energy_above_hull_meV_per_atom": 95, "magnetic_order": "none"}, "notes_on_the_results": {"notes": ["The parameters are for atoms at rest. Velocities are for the γ ray of 77.3 keV. The splitting has the sign of eQVzz, for the ground level's tabulated quadrupole moment Q of +547 mb (Stone, IAEA, INDC(NDS)-0833, 2021).", "At Au the isomer shift comes out as +7.59 mm/s.", "By Löwdin's projections in the DFT code, Au's d orbitals hold 9.96 electrons, and dxy + dx²−y² − (dxz + dyz)/2 − dz² is 0.00, with z along the axis of Vzz. These counts move charge from anions to cations, so they compare only between sites with like neighbours, and to about 0.03 electron. A positive imbalance makes Vzz more positive, but uneven p orbitals, which aren't counted, often outweigh it.", "The isomer shift is against a source in Pt, from the density at the nucleus by a straight line that is fitted to the measured shifts of 12 sites. It misses those by nearly a fifth of their range, so the shift isn't given as a value.", "The remaining notes are on the crystal's structure and ground state.", "In r²SCAN+rVV10, a gap as narrow as this crystal's is often half the real one, or less."]}, "run_times": {"this_property": ["r²SCAN+rVV10 single point with electric field gradients (9 atoms, 150 k-points): 29 s on 4 vCPUs (Intel Xeon).", "r²SCAN+rVV10 single point (9 atoms, 150 k-points): 25 s on 4 vCPUs (Intel Xeon).", "Together these used 3.6 vCPU-minutes."]}}